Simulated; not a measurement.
{"formula": "PbS", "space_group": "Fm-3m", "property": "a U for most anions' p and metals' d shells, and the gap", "method": {"name": "ACBN0, starting from the crystal as relaxed in r²SCAN+rVV10", "program": "Octopus 16.4; Quantum ESPRESSO 7.5", "run_in": "PBEsol+U by ACBN0", "as_run": ["Octopus calculated a U, less its J, for each shell below, from its own orbitals and occupations by ACBN0, self-consistently in PBEsol, without spin or spin–orbit coupling and with no atom moved."], "by_quantity": ["band gap: PBEsol with ACBN0's U's"], "in_general": "ACBN0 gives most anions' p shells and most metals' filled or filling d shells a U, from their Hartree–Fock energy, self-consistently in PBEsol without spin–orbit coupling. Its orbitals aren't orthogonalised, which can change gaps by 1 eV. A magnet starts from its ground state's order, and its orbitals' states aren't searched. On 67 crystals, four magnetic, our tests missed measured gaps by 0.5 eV on average, and by up to 2.4. Octopus calculates the U's and the bands, and Quantum ESPRESSO checks the gap with the same U's. Our own scripts read the gaps from them."}, "notes": ["Octopus calculated a U, less its J, for each shell below, from its own orbitals and occupations by ACBN0, self-consistently in PBEsol, without spin or spin–orbit coupling and with no atom moved.", "Hubbard U: Pb 5d 14.68 and S 3p 3.81 eV. No other shell gets one. A state counts towards a U by its share on that shell, so the U is smaller, often by half, where the shell's band mixes with another.", "The band edges were sought on the k-mesh, and at the ground state's own edges and nearest valleys."], "values": {"band_gap_by_ACBN0_in_eV": 0.95, "mean_U_of_the_most_electronegative_anion's_p_shell_by_ACBN0_in_eV": 3.8}, "structure": {"cell": {"a": 5.941}, "sites": [["Pb", "4a", 0, 0, 0], ["S", "4b", 0.5, 0.5, 0.5]], "relaxed_in": "r²SCAN+rVV10", "starting_structure": "a measured one from the Crystallography Open Database"}, "notes_on_the_results": {"notes": ["Band gap: those U's give 0.95 eV (Quantum ESPRESSO, which checks it, gives 0.95 eV). It is direct. In plain PBEsol, on the same structure, the gap is 0.28 eV."]}, "run_times": {"this_calculation": ["Octopus, PBEsol ACBN0 self-consistent DFT+U ground state with a second run without U (2 atoms, 4×4×4 k-mesh, 26×26×26 real-space grid): 79 s on 16 vCPUs (AMD EPYC)."]}}